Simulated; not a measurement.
{"formula": "Cd2ZnTe3", "space_group": "Cc", "property": "point defect", "of": {"defect": "Al on Zn's site"}, "method": {"name": "r²SCAN+rVV10 supercell at one k-point, searched from several starting structures in PBEsol, corrected for its size, and set against HSE06's band edges", "program": "VASP 6.6.1, with our DFT code for the band edges and the permittivity, and pydefect 0.10.1 for the correction", "known_error": "Twenty donors' levels were 0.15 eV from measured ones on average, but the seven deeper than 0.1 eV were 0.4 off and the worst 1.4; formation energies were 0.5 eV off for Schottky and Frenkel pairs, nearly all in halides, and a like calculation of neutral oxygen vacancies was 0.8 eV off."}, "notes": ["Charges from +1 to −1 were calculated, in a supercell of 48 atoms whose images lie 11.9 Å apart. There, at one mean-value k-point, away from Γ, VASP relaxed eleven defect structures with PBEsol, and then, with r²SCAN+rVV10, the best at each charge that the defect held. A relaxation stops, often at its first step in the second functional, once it is predicted to gain under 4 meV more in the first or 8 meV in the second, and that gain is counted. One that runs out of steps may have up to 50 meV left. The size correction (after Kumagai and Oba) uses a static permittivity of 10.5 to 10.6 by axis.", "Only the nearest neighbours are listed, so longer bonds may be left out.", "The remaining notes are on the crystal's structure and ground state.", "The gap in r²SCAN+rVV10 is typically 20 to 30% too narrow, by our tests.", "With spin–orbit coupling a gap in r²SCAN+rVV10 is usually too narrow, so it needn't be nearer the real one than the gap without."], "values": {"host_band_gap_eV": 1.76, "stable_charges": [1, 0], "transition_levels": [{"charges": "+1/0", "above_valence_band_eV": 1.75, "below_conduction_band_eV": 0.01, "kind": "shallow donor"}], "formation_energy_with_fermi_level_at_valence_band_top_eV": {"+1": -0.95, "0": 0.8, "-1": 3.3}, "formation_energy_with_fermi_level_in_mid_gap_eV": -0.07, "growth_for_these_energies": {"favours_the_defect": "most", "chemical_potentials_from_elements_at_0_K_eV": {"Al": 0.0, "Zn": -0.12}, "in_equilibrium_with": ["elemental Al", "solid CdTe from the Materials Project", "solid ZnTe from the Materials Project", "solid CdAl₂Te₄ from the Materials Project"]}}, "structure": {"cell": {"a": 7.791, "b": 13.542, "c": 7.771, "beta": 109.16}, "sites": [["Cd", "4a", 0, 0.0845, 0], ["Cd", "4a", 0.0022, 0.2542, 0.4994], ["Zn", "4a", 0.0006, 0.4203, 0.9987], ["Te", "4a", 0.1166, 0.4253, 0.3602], ["Te", "4a", 0.1208, 0.2601, 0.8823], ["Te", "4a", 0.1423, 0.0843, 0.3832]], "relaxed_in": "r²SCAN+rVV10", "starting_structure": "a calculated one from the Alexandria database"}, "ground_state": {"method": "r²SCAN+rVV10", "program": "our DFT code", "energy_above_hull_meV_per_atom": 4, "magnetic_order": "none"}, "notes_on_the_results": {"notes": ["Aligned by the mean electrostatic potential, HSE06's valence-band top lies 0.23 eV below r²SCAN+rVV10's, and its conduction-band bottom 0.20 eV above r²SCAN+rVV10's, whose gap is 1.33 eV with the supercell's settings. These values leave out spin–orbit coupling, which narrows the ground state's gap by 0.26 eV. Unless it is said below, a deep level stays put while those edges move, so its depth changes by that edge's shift.", "The level (+1/0) is shallow: no deeper state of its electron was found by a search that began in PBEsol, and a hydrogen-like model with a calculated band mass of 0.11 free-electron masses binds it by roughly 0.014 eV. No negative state was found to be stable in the gap (though the crossing (+1/−1) lies only 0.36 eV inside the conduction band).", "At a charge of +1, it has 4 Te at 2.65 Å, where Zn had 4 Te at 2.64 Å.", "At a charge of −1 it or the atoms near it can rearrange, but the best such structure that was found misses being stable by 0.74 eV where it comes nearest: it has 3 Te at 2.77 to 2.82 Å and 3 Cd at 2.96 to 3.23 Å, where Zn had 4 Te at 2.64 Å (of which 1 Te is now 4.30 Å away), and lies 1.9 Å off the site.", "These energies put the crystal 4 meV per atom above its competing phases of other formulas, which is within the functional's error, so it is taken as level with them, which narrows the chemical potentials' range or fixes them.", "At a charge of −1 the extra electrons spread widely from each of the search's usual starting structures that settled in PBEsol, whose conduction band lies too low. So four distorted starting structures were relaxed again at a k-point where that band lies 0.28 eV higher. The lowest structure that kept those electrons localised was relaxed in r²SCAN+rVV10 at the usual k-point, and kept them there too.", "With the Fermi level less than 0.95 eV above the valence-band top its energy is below zero, so it would form until it had pushed the Fermi level back."]}, "run_times": {"this_property": ["Our DFT code, r²SCAN single point, 2 runs (12 atoms): 16 s (3×3×3 k-mesh) and 49 s (108 k-points) on 4 vCPUs (AMD EPYC).", "Our DFT code, r²SCAN single point with band energies (12 atoms, 3×3×3 k-mesh, bands at 80 k-points): 20 s on 16 vCPUs (AMD EPYC).", "Our DFT code, r²SCAN single point with band energies, 2 runs (12 atoms): 19 s (3×3×3 k-mesh, bands at 5 k-points) and 30 s (60 k-points, bands at 4 k-points) on 4 vCPUs.", "Our DFT code, HSE06 single point (12 atoms, 36 k-points): 2.8 min on 16 vCPUs (AMD EPYC).", "Our DFT code, r²SCAN DFPT Γ-point phonons, permittivity and Born charges with their ground state (12 atoms, 4×4×4 k-mesh, 6×6×6 k-mesh for the density and further k-points of its own for the field's response): 3.5 min on 16 vCPUs (AMD EPYC).", "pydefect, finite-size charge corrections, 11 runs: 2 to 3 s each on 4 vCPUs (AMD EPYC), summing to 23 s.", "Its runs, timed or not, include those on the perfect crystal, and any on an element, but not those behind its hull of competing phases."]}}